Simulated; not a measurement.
{"formula": "Sr3P14", "space_group": "P2_1/c", "property": "point defect", "of": {"defect": "Ge on P's site", "site": ["P", "4e", 0.3796, 0.7079, 0.7287]}, "method": {"name": "DD-RSH-CAM supercell at one k-point, with the atoms held where r²SCAN left them after a search in PBEsol, and corrected for its size", "program": "VASP 6.6.1, with our DFT code for the band gap and the permittivities, and pydefect 0.10.1 for the correction", "known_error": "Four deep acceptors' levels were 0.4 to 1.2 eV deeper than measured."}, "notes": ["VASP then ran DD-RSH-CAM on four of the defect's structures and on the perfect cell, with the atoms held. Those are the states that were stable in r²SCAN or might become so, and the hybrid hasn't tested any other charge. The valence-band top is the perfect cell's highest level, moved by r²SCAN's step from its k-point to the true top, and the gap of 2.8 eV is DD-RSH-CAM's by our DFT code. DD-RSH-CAM's share of exact exchange falls from 100% at short range to 14% at long range, which is the inverse of the crystal's electronic permittivity, and is half way between at 0.4 Å.", "Only the nearest neighbours are listed, so longer bonds may be left out.", "The remaining notes are on the crystal's structure and ground state.", "The gap in r²SCAN is typically 20 to 30% too narrow, by our tests."], "structure": {"cell": {"a": 6.386, "b": 12.804, "c": 11.782, "beta": 122.72}, "sites": [["Sr", "2a", 0, 0, 0], ["Sr", "4e", 0.1954, 0.1578, 0.3872], ["P", "4e", 0.0273, 0.1472, 0.6461], ["P", "4e", 0.2454, 0.2273, 0.1376], ["P", "4e", 0.2526, 0.0021, 0.684], ["P", "4e", 0.2792, 0.0822, 0.859], ["P", "4e", 0.3796, 0.7079, 0.7287], ["P", "4e", 0.3888, 0.6758, 0.5485], ["P", "4e", 0.4266, 0.5516, 0.8186]], "relaxed_in": "r²SCAN", "starting_structure": "a calculated one from the Materials Project"}, "values": {"host_band_gap_eV": 2.76, "stable_charges": [1, -1], "transition_levels": [{"charges": "+1/-1", "above_valence_band_eV": 1.0, "below_conduction_band_eV": 1.75}]}, "ground_state": {"method": "r²SCAN", "program": "our DFT code", "energy_above_hull_meV_per_atom": 3, "magnetic_order": "none"}, "notes_on_the_results": {"notes": ["Charges from +1 to −1 were calculated, in a supercell of 68 atoms whose images lie 11.8 Å apart. There, at one mean-value k-point, away from Γ, VASP relaxed ten defect structures with PBEsol, and then, with r²SCAN, the best at each charge that the defect held. A relaxation stops, often at its first step in the second functional, once it is predicted to gain under 4 meV more in the first or 8 meV in the second, and that gain is counted. One that runs out of steps may have up to 50 meV left. The size correction (after Kumagai and Oba) uses a static permittivity of 12.0 to 15.0 by axis. Of three sites it is on the one that is lowest at a charge of −1, by 0.02 and 0.56 eV in PBEsol. Its other charges were started only there, and on another site its levels may differ. Of the seven sites that P has, only three were calculated.", "As the Fermi level rises through the gap, the defect's charge goes from +1 to −1. (+1/−1) lies 1.00 eV above the valence-band top and 1.75 eV below the conduction-band bottom. It takes more than one electron at once (negative U), and there the charge 0 lies 0.33 eV higher.", "Counting from the valence-band top, the study from r²SCAN's energies, in HSE06's gap of 2.5 eV, has (+1/−1) at 0.85 eV. That puts (+1/−1) 1.69 eV below HSE06's conduction-band bottom.", "At a charge of −1, it has 3 P at 2.38 to 2.41 Å, where P had 3 P at 2.20 Å, and lies 0.3 Å off the site. At a charge of +1, it has 3 P at 2.32 to 2.47 Å, where P had 3 P at 2.20 Å, and lies 0.7 Å off the site, and one P atom has moved 0.7 Å off its site."]}, "run_times": {"this_property": ["Our DFT code, r²SCAN DFPT permittivity and Born charges with their ground state (34 atoms, 24 k-points, further k-points of its own for the field's response): 2.6 min on 16 vCPUs (AMD EPYC).", "Our DFT code, RPA@r²SCAN dielectric matrix at one q-point with its ground state (34 atoms, 2 k-points, 3,382 empty bands, 100 eV screening cutoff): 5.5 min on 16 vCPUs (AMD EPYC).", "Our DFT code, DD-RSH-CAM single point (34 atoms, 12 k-points): 3.0 min on 32 vCPUs (AMD EPYC).", "Our DFT code, DD-RSH-CAM's screened stand-in single point with band energies (34 atoms, 12 k-points, bands at 6 k-points): 6.6 min on 32 vCPUs (AMD EPYC).", "Our DFT code, r²SCAN single point (34 atoms, 12 k-points): 18 s on 4 vCPUs (AMD EPYC).", "Our DFT code, HSE06 single point with band energies (34 atoms, 12 k-points, bands at 6 k-points): 5.8 min on 32 vCPUs (AMD EPYC).", "Our DFT code, r²SCAN single point with band energies (34 atoms, 45 k-points, bands at 4 k-points): 15 s on 16 vCPUs (AMD EPYC).", "Our DFT code, r²SCAN DFPT Γ-point phonons, permittivity and Born charges with their ground state (34 atoms, 24 k-points, further k-points of its own for the field's response): 5.3 min on 16 vCPUs (Intel Xeon).", "pydefect, finite-size charge corrections, 26 runs: 2 to 4 s each on 4 vCPUs (AMD EPYC), summing to 67 s.", "Its runs, timed or not, include those on the perfect crystal, and the semilocal search for the defect's structures."]}}